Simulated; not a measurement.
{"material": "Pnma TiSi(210) on Fm-3m TiC(100)", "family": "joints between two conductors", "design": {"substrate": "TiC", "film": "TiSi", "fit": 1}, "method": "One abrupt interface between two stoichiometric slabs in vacuum, at 0 K, with the film strained to the substrate. Indices are on the axes of each space group's standard setting. Each crystal was relaxed beforehand in r²SCAN+rVV10 in VASP. The learned potential PET-MAD ranked its faces and endings, and with D3 chose the arrangement, and but for magnetic metals and some other magnets set the film's thinning and inner displacements and each slab's far face, which DFT holds as they are. r²SCAN+rVV10 in our DFT code (PAW, 480 eV, dipole correction) relaxed up to 6 Å on each side of the interface, and the same atoms of each slab alone, for up to three pairs of endings. The values are those of the pair with the highest work of separation less the cost of its two cuts, which is the potential's less what the bare slabs gain in DFT.", "check_against_measurements": {"summary": "The works were compared with published values for 30 pairs. The 6 pairs of solid elements, whose values rest on estimated surface energies, were 0.27 J/m² off (root mean square), but the 24 of a metal on a carbide, nitride or boride, mostly measured as liquid drops and then raised by 28% (the median by which the solid metals' calculated surface energies exceed their liquids' measured surface tensions), were 1.3 J/m² too high on average, and their differences hardly beat predicting none (1.15 against 1.26 J/m²). The work functions of 41 faces, nearly all of elements, were 0.31 eV off, and 0.11 eV too low on average. Works between other compounds, and the distance, are unchecked. About a fifth of the library was added after this comparison: most of its magnets, ordered alloys and semimetals, every crystal of over 24 atoms, and those with Pr, Nd or a noble gas.", "properties": {"work of separation": {"bar": "missed, with an error in a change of 1.18 J/m², against a bar of 0.45 and 1.44 for predicting no change", "least_change_taken_as_resolved": "1.45 J/m²"}, "contact potential": {"bar": "missed, with an error in a change of 0.41 eV, against a bar of 0.30 and 0.82 for predicting no change", "least_change_taken_as_resolved": "0.45 eV"}}}, "warnings": ["Nothing tests how far the two crystals would react in time, or whether this interface could be grown. Other faces, endings or oxygen contents can give very different values."], "substrate": {"formula": "TiC", "space_group": "Fm-3m", "lattice_lengths_A": [4.326, 4.326, 4.326], "face": "(100)", "cells_in_the_ending": 1, "outer_planes_before_relaxing": "TiC, TiC at 2.2 Å", "on_the_relaxed_bare_face": "each element's outermost atom lies at a depth of 0.0 Å for C and 0.1 Å for Ti", "bare_work_function_eV": 4.64}, "film": {"formula": "TiSi", "space_group": "Pnma", "lattice_lengths_A": [6.5, 3.627, 4.988], "face": "(210)", "cells_in_the_ending": 1, "outer_planes_before_relaxing": "Ti₂Si₂, Ti₂Si₂ at 0.7 Å, Ti₂Si₂ at 2.5 Å", "on_the_relaxed_bare_face": "each element's outermost atom lies at a depth of 0.0 Å for Si and 0.4 Å for Ti", "note": "The lattice lengths are the unstrained crystal's, and the bare levels the strained film's.", "bare_work_function_eV": 4.45}, "fit": "2 cells of TiSi(210) on 10 of TiC(100), with [001] along [01-2], in 93.6 Å² and 200 atoms; the film is strained by −0.7% and −3.0% in the plane and +1.0% along its normal", "values": {"work_of_separation_J_per_m2": 2.1, "shortest_distance_across_A": 1.9, "contact_potential_eV": -0.2}, "standard_errors": {}, "definitions": {"work_of_separation_J_per_m2": "The energy to part the interface into two relaxed slabs, with the film still strained.", "shortest_distance_across_A": "The shortest distance between an atom of the substrate and one of the film.", "contact_potential_eV": "The film's work function less the substrate's, on the bare faces that join."}, "search": ["the learned potential PET-MAD, with D3's dispersion, relaxed 32 placings, and has a work of separation of 2.88 J/m² for this one", "TiC ends, before relaxing and in one cell of its face, in TiC, TiC at 2.2 Å", "TiSi ends, before relaxing and in one cell of its face, in Ti₂Si₂, Ti₂Si₂ at 0.7 Å, Ti₂Si₂ at 2.5 Å"], "other_endings": [], "bonding": "shortest distance across 1.90 Å (Si–C, the film's atom first); contacts within 1.17 times their covalent radii and 0.7 Å of both atoms' shortest: Si–C 4.3 per nm² at 1.90–2.04 Å, Ti–C 7.5 per nm² at 2.20–2.65 Å, Si–Ti 7.5 per nm² at 2.50–3.14 Å, Ti–Ti 9.6 per nm² at 2.66–3.13 Å", "structure": {"cell_A": [[3.059, 9.177, 0.0], [-9.177, 3.059, 0.0], [0.0, 0.0, 38.4]], "symbols": "Ti C Ti C Ti C Ti C Ti C Ti C Ti C Ti C Ti C Ti C Ti C Ti C Ti C Ti C Ti C Ti C Ti C Ti C Ti C Ti C Ti C Ti C Ti C Ti C Ti C Ti C Ti C Ti C Ti C Ti C Ti C Ti C Ti C Ti C Ti C Ti C Ti C Ti C Ti C Ti C Ti C Ti C Ti C Ti C Ti C Ti C Ti C Ti C Ti C Ti C Ti C Ti C Ti C Ti C Ti C Ti C Ti C Ti C Ti C Ti C Si Si Ti Ti Ti Ti Si Si Si Si Ti Ti Ti Ti Si Si Si Si Ti Ti Ti Ti Si Si Si Si Ti Ti Ti Ti Si Si Si Si Ti Ti Ti Ti Si Si Si Si Ti Ti Ti Ti Si Si Si Si Ti Ti Ti Ti Si Si Si Si Ti Ti Ti Ti Si Si Si Si Ti Ti Ti Ti Si Si Si Si Ti Ti Ti Ti Si Si", "substrate_atoms": 120, "positions_from_the_learned_potential_A": [[-4.59, 4.59, 7.54], [-6.12, 3.06, 7.44], [-6.12, 3.06, 9.63], [-4.59, 4.59, 9.61], [-4.59, 4.59, 11.77], [-6.12, 3.06, 11.77], [-6.12, 3.06, 13.92], [-4.59, 4.59, 13.94], [-4.6, 4.57, 16.07], [-6.12, 3.05, 16.05], [-6.16, 3.05, 18.04], [-4.62, 4.53, 18.3], [-4.59, 7.65, 7.54], [-6.12, 6.12, 7.44], [-6.12, 6.12, 9.63], [-4.59, 7.65, 9.61], [-4.59, 7.65, 11.77], [-6.12, 6.12, 11.77], [-6.12, 6.13, 13.93], [-4.59, 7.64, 13.94], [-4.58, 7.66, 16.12], [-6.12, 6.12, 16.14], [-6.12, 6.08, 18.19], [-4.53, 7.63, 18.31], [-4.59, 10.71, 7.54], [-6.12, 9.18, 7.44], [-6.12, 9.18, 9.63], [-4.59, 10.71, 9.61], [-4.59, 10.71, 11.77], [-6.12, 9.18, 11.77], [-6.11, 9.17, 13.93], [-4.59, 10.7, 13.93], [-4.59, 10.69, 16.07], [-6.11, 9.15, 16.1], [-6.1, 9.14, 18.19], [-4.59, 10.71, 18.32], [-1.53, 4.59, 7.54], [-3.06, 3.06, 7.44], [-3.06, 3.06, 9.63], [-1.53, 4.59, 9.61], [-1.53, 4.59, 11.77], [-3.06, 3.06, 11.77], [-3.06, 3.05, 13.92], [-1.53, 4.59, 13.95], [-1.53, 4.6, 15.99], [-3.04, 3.07, 16.11], [-3.05, 3.08, 18.16], [-1.49, 4.65, 18.97], [-1.53, 7.65, 7.54], [-3.06, 6.12, 7.44], [-3.06, 6.12, 9.63], [-1.53, 7.65, 9.61], [-1.53, 7.65, 11.77], [-3.06, 6.12, 11.77], [-3.08, 6.13, 13.92], [-1.53, 7.65, 13.96], [-1.54, 7.65, 16.04], [-3.05, 6.11, 16.11], [-3.19, 6.07, 18.14], [-1.58, 7.64, 18.74], [-4.59, 1.53, 7.54], [-3.06, 9.18, 7.44], [-3.06, 9.18, 9.63], [-1.53, 10.71, 9.61], [-4.59, 1.53, 11.77], [-3.06, 9.18, 11.77], [-3.06, 9.18, 13.93], [-4.58, 1.53, 13.94], [-4.56, 1.53, 16.07], [-3.03, 9.18, 16.13], [-3.02, 9.26, 18.19], [-4.51, 1.6, 18.35], [-7.65, 4.59, 7.54], [3.06, 9.18, 7.44], [-0.0, 0.0, 9.63], [-7.65, 4.59, 9.61], [-7.65, 4.59, 11.77], [3.06, 9.18, 11.77], [-0.0, 0.0, 13.92], [-7.65, 4.6, 13.93], [-7.67, 4.61, 16.06], [-6.11, 12.23, 16.05], [-6.1, 12.19, 18.08], [-7.66, 4.59, 18.15], [1.53, 4.59, 7.54], [-0.0, 3.06, 7.44], [-0.0, 3.06, 9.63], [1.53, 4.59, 9.61], [1.53, 4.59, 11.77], [-0.0, 3.06, 11.77], [0.01, 3.05, 13.93], [1.53, 4.58, 13.95], [1.51, 4.58, 16.13], [-0.03, 3.08, 16.16], [0.03, 3.03, 18.32], [1.47, 4.61, 18.36], [1.53, 7.65, 7.54], [-0.0, 6.12, 7.44], [-0.0, 6.12, 9.63], [1.53, 7.65, 9.61], [1.53, 7.65, 11.77], [-0.0, 6.12, 11.77], [0.02, 6.12, 13.92], [1.53, 7.64, 13.92], [1.53, 7.64, 16.05], [-0.03, 6.12, 16.1], [0.04, 6.2, 18.14], [1.54, 7.63, 18.11], [-1.53, 1.53, 7.54], [-0.0, 9.18, 7.44], [-0.0, 9.18, 9.63], [-1.53, 1.53, 9.61], [-1.53, 1.53, 11.77], [-0.0, 9.18, 11.77], [0.01, 9.19, 13.93], [-1.53, 1.53, 13.94], [-1.52, 1.55, 16.11], [-0.01, 9.17, 16.1], [0.06, 9.17, 18.16], [-1.48, 1.47, 18.34], [1.02, 7.8, 30.96], [-3.26, 10.26, 30.96], [-5.57, 11.15, 30.52], [-1.37, 8.48, 30.52], [-0.29, 5.6, 30.04], [-4.51, 8.22, 30.04], [-6.94, 9.01, 30.17], [-2.71, 6.42, 30.17], [-5.66, 9.97, 28.33], [-0.73, 9.48, 28.33], [-3.13, 10.29, 28.26], [1.11, 7.69, 28.26], [-7.01, 7.82, 27.71], [-2.05, 7.42, 27.71], [-4.48, 8.1, 27.54], [-0.19, 5.67, 27.54], [-3.15, 9.18, 25.92], [1.76, 8.61, 25.93], [-0.63, 9.47, 25.79], [-5.58, 9.9, 25.79], [-4.49, 7.0, 25.26], [0.46, 6.57, 25.26], [-1.97, 7.29, 25.11], [-6.88, 7.86, 25.21], [-0.63, 8.34, 23.46], [-4.94, 10.86, 23.39], [1.87, 8.67, 23.36], [-3.06, 9.09, 23.38], [-1.93, 6.17, 22.75], [-6.2, 8.78, 23.06], [0.64, 6.56, 22.6], [-4.35, 7.04, 22.74], [1.68, 7.61, 20.01], [-2.54, 10.0, 21.04], [-4.82, 10.94, 20.55], [-0.64, 8.25, 20.89], [0.59, 5.16, 20.48], [-3.83, 7.89, 20.36], [-6.15, 8.83, 20.69], [-1.73, 6.17, 20.13], [-0.51, 3.21, 30.96], [-4.78, 5.67, 30.96], [-7.1, 6.56, 30.52], [-2.9, 3.89, 30.52], [-1.82, 1.01, 30.04], [-6.04, 3.63, 30.04], [-8.47, 4.42, 30.17], [-4.24, 1.84, 30.17], [-7.19, 5.38, 28.33], [-2.26, 4.89, 28.33], [-4.65, 5.7, 28.26], [-0.42, 3.1, 28.26], [-8.54, 3.23, 27.71], [-3.58, 2.83, 27.71], [-6.01, 3.51, 27.54], [-1.72, 1.09, 27.54], [-4.68, 4.59, 25.92], [0.23, 4.02, 25.93], [-2.16, 4.88, 25.79], [-7.11, 5.31, 25.79], [-6.02, 2.41, 25.26], [-1.07, 1.98, 25.26], [-3.5, 2.71, 25.12], [-8.41, 3.28, 25.11], [-2.17, 3.78, 23.49], [-6.43, 6.23, 23.58], [0.36, 4.1, 23.37], [-4.6, 4.48, 23.35], [-3.57, 1.59, 22.78], [-7.76, 4.23, 22.77], [-1.03, 1.89, 22.74], [-5.95, 2.48, 22.66], [0.32, 2.85, 21.11], [-3.88, 5.5, 21.06], [-6.34, 6.32, 21.16], [-2.1, 3.65, 20.91], [-1.21, 0.91, 20.43], [-5.18, 3.55, 20.45], [-7.61, 4.24, 20.0], [-3.59, 1.59, 20.14]], "relaxed_positions_A": [[-4.59, 4.59, 7.54], [-6.12, 3.06, 7.44], [-6.12, 3.06, 9.63], [-4.59, 4.59, 9.61], [-4.59, 4.59, 11.77], [-6.12, 3.06, 11.77], [-6.12, 3.06, 13.91], [-4.59, 4.59, 13.94], [-4.59, 4.58, 16.06], [-6.12, 3.05, 16.07], [-6.17, 3.06, 18.07], [-4.63, 4.53, 18.31], [-4.59, 7.65, 7.54], [-6.12, 6.12, 7.44], [-6.12, 6.12, 9.63], [-4.59, 7.65, 9.61], [-4.59, 7.65, 11.77], [-6.12, 6.12, 11.77], [-6.12, 6.12, 13.93], [-4.58, 7.64, 13.95], [-4.59, 7.66, 16.09], [-6.12, 6.12, 16.15], [-6.11, 6.08, 18.24], [-4.51, 7.64, 18.34], [-4.59, 10.71, 7.54], [-6.12, 9.18, 7.44], [-6.12, 9.18, 9.63], [-4.59, 10.71, 9.61], [-4.59, 10.71, 11.77], [-6.12, 9.18, 11.77], [-6.12, 9.17, 13.93], [-4.58, 10.7, 13.94], [-4.58, 10.69, 16.04], [-6.1, 9.16, 16.1], [-6.1, 9.15, 18.19], [-4.6, 10.72, 18.33], [-1.53, 4.59, 7.54], [-3.06, 3.06, 7.44], [-3.06, 3.06, 9.63], [-1.53, 4.59, 9.61], [-1.53, 4.59, 11.77], [-3.06, 3.06, 11.77], [-3.06, 3.06, 13.91], [-1.53, 4.59, 13.95], [-1.52, 4.59, 15.99], [-3.04, 3.08, 16.13], [-3.07, 3.08, 18.22], [-1.54, 4.65, 18.95], [-1.53, 7.65, 7.54], [-3.06, 6.12, 7.44], [-3.06, 6.12, 9.63], [-1.53, 7.65, 9.61], [-1.53, 7.65, 11.77], [-3.06, 6.12, 11.77], [-3.07, 6.13, 13.91], [-1.53, 7.65, 13.95], [-1.54, 7.65, 16.05], [-3.05, 6.11, 16.12], [-3.14, 6.1, 18.16], [-1.5, 7.69, 18.47], [-4.59, 1.53, 7.54], [-3.06, 9.18, 7.44], [-3.06, 9.18, 9.63], [-1.53, 10.71, 9.61], [-4.59, 1.53, 11.77], [-3.06, 9.18, 11.77], [-3.06, 9.17, 13.92], [-4.58, 1.54, 13.95], [-4.57, 1.53, 16.04], [-3.04, 9.19, 16.13], [-3.01, 9.24, 18.22], [-4.54, 1.61, 18.42], [-7.65, 4.59, 7.54], [3.06, 9.18, 7.44], [-0.0, 0.0, 9.63], [-7.65, 4.59, 9.61], [-7.65, 4.59, 11.77], [3.06, 9.18, 11.77], [-0.0, 0.01, 13.92], [-7.65, 4.6, 13.94], [-7.66, 4.61, 16.07], [-6.11, 12.23, 16.07], [-6.11, 12.2, 18.1], [-7.66, 4.6, 18.2], [1.53, 4.59, 7.54], [-0.0, 3.06, 7.44], [-0.0, 3.06, 9.63], [1.53, 4.59, 9.61], [1.53, 4.59, 11.77], [-0.0, 3.06, 11.77], [0.01, 3.06, 13.92], [1.53, 4.59, 13.95], [1.51, 4.58, 16.11], [-0.02, 3.08, 16.16], [0.02, 3.05, 18.33], [1.48, 4.61, 18.37], [1.53, 7.65, 7.54], [-0.0, 6.12, 7.44], [-0.0, 6.12, 9.63], [1.53, 7.65, 9.61], [1.53, 7.65, 11.77], [-0.0, 6.12, 11.77], [0.01, 6.12, 13.91], [1.53, 7.64, 13.93], [1.54, 7.64, 16.05], [-0.03, 6.11, 16.1], [0.02, 6.2, 18.15], [1.55, 7.62, 18.14], [-1.53, 1.53, 7.54], [-0.0, 9.18, 7.44], [-0.0, 9.18, 9.63], [-1.53, 1.53, 9.61], [-1.53, 1.53, 11.77], [-0.0, 9.18, 11.77], [0.01, 9.18, 13.92], [-1.53, 1.53, 13.94], [-1.53, 1.56, 16.09], [-0.0, 9.19, 16.1], [0.04, 9.16, 18.15], [-1.49, 1.46, 18.37], [0.96, 7.75, 31.08], [-3.31, 10.2, 31.08], [-5.63, 11.1, 30.64], [-1.42, 8.42, 30.64], [-0.35, 5.55, 30.17], [-4.57, 8.16, 30.17], [-7.0, 8.96, 30.3], [-2.77, 6.37, 30.3], [-5.72, 9.91, 28.46], [-0.78, 9.42, 28.46], [-3.18, 10.24, 28.38], [1.05, 7.64, 28.38], [-7.07, 7.76, 27.83], [-2.11, 7.36, 27.83], [-4.54, 8.04, 27.66], [-0.25, 5.62, 27.66], [-3.21, 9.12, 26.05], [1.7, 8.55, 26.05], [-0.68, 9.41, 25.91], [-5.64, 9.85, 25.91], [-4.55, 6.94, 25.38], [0.41, 6.51, 25.38], [-2.02, 7.24, 25.22], [-6.94, 7.81, 25.31], [-0.66, 8.28, 23.56], [-4.98, 10.79, 23.49], [1.85, 8.61, 23.46], [-3.1, 9.02, 23.49], [-1.97, 6.09, 22.89], [-6.23, 8.7, 23.14], [0.6, 6.49, 22.72], [-4.37, 6.96, 22.84], [1.67, 7.56, 20.05], [-2.55, 9.9, 21.09], [-4.81, 10.87, 20.57], [-0.64, 8.15, 20.93], [0.55, 5.13, 20.55], [-3.91, 7.83, 20.45], [-6.2, 8.75, 20.73], [-1.79, 6.09, 20.26], [-0.57, 3.16, 31.08], [-4.84, 5.61, 31.08], [-7.16, 6.51, 30.64], [-2.95, 3.83, 30.64], [-1.88, 0.96, 30.17], [-6.1, 3.57, 30.17], [-8.53, 4.37, 30.3], [-4.3, 1.78, 30.3], [-7.25, 5.32, 28.46], [-2.31, 4.83, 28.46], [-4.71, 5.65, 28.38], [-0.48, 3.05, 28.38], [-8.6, 3.17, 27.83], [-3.63, 2.77, 27.83], [-6.07, 3.46, 27.66], [-1.78, 1.03, 27.66], [-4.74, 4.53, 26.05], [0.17, 3.96, 26.05], [-2.21, 4.82, 25.91], [-7.17, 5.26, 25.91], [-6.08, 2.35, 25.38], [-1.12, 1.92, 25.38], [-3.57, 2.64, 25.22], [-8.46, 3.23, 25.21], [-2.21, 3.71, 23.6], [-6.47, 6.16, 23.71], [0.32, 4.04, 23.48], [-4.64, 4.41, 23.46], [-3.58, 1.52, 22.87], [-7.78, 4.17, 22.87], [-1.04, 1.83, 22.83], [-5.97, 2.4, 22.73], [0.32, 2.82, 21.18], [-3.95, 5.42, 21.12], [-6.38, 6.26, 21.29], [-2.12, 3.59, 21.0], [-1.19, 0.86, 20.52], [-5.18, 3.42, 20.51], [-7.6, 4.19, 20.06], [-3.56, 1.52, 20.21]], "largest_force_eV_per_A": 0.061}, "run_times": ["structure search with the learned potential PET-MAD and D3 (200 atoms): 413 s on 16 vCPUs (AMD EPYC).", "r²SCAN+rVV10 relaxation of a slab in our DFT code, 3 runs (80 to 200 atoms): 33 to 601 s each on 16 vCPUs (AMD EPYC).", "r²SCAN+rVV10 single point of a slab in our DFT code (200 atoms): 194 s on 60 vCPUs (Intel Xeon).", "r²SCAN+rVV10 single point of a slab in our DFT code, 2 runs (80 to 120 atoms): 92 to 176 s each on 16 vCPUs (Intel Xeon)."]}